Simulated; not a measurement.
{"formula": "Hf2WAu", "space_group": "P4/mmm", "property": "electric field gradients and quadrupole couplings", "method": {"name": "r²SCAN", "program": "dft", "known_error": "These runs use's own PAW data, which differ from the ground state's."}, "notes": ["The gradients are for atoms at rest. Vzz is the tensor's principal value of largest size. A coupling is the size of eQVzz/h, for the isotope's tabulated quadrupole moment Q (Stone, IAEA, INDC(NDS)-0833, 2021).", "Spin–orbit coupling is left out, which can move the gradients at and beside Hf, W and Au. In our tests it moved some heavy elements' by next to nothing, and Bi's in Bi₂Se₃ by over half.", "We haven't compared a gradient at W with measurement, so the known error doesn't cover it."], "caution": "Some of these results are doubtful; see the notes after them.", "values": {"sites": {"Hf": {"Vzz_1e21_V_per_m2": 6.64, "asymmetry": 0.0, "isotope": "177Hf", "quadrupole_coupling_size_MHz": 541, "highest_NQR_line_MHz": 116}, "W": {"Vzz_1e21_V_per_m2": 28.0, "asymmetry": 0.0}, "Au": {"Vzz_1e21_V_per_m2": -22.5, "asymmetry": 0.0, "Vzz_axis": "along c (towards a neighbouring W)", "isotope": "197Au", "quadrupole_coupling_size_MHz": 298, "highest_NQR_line_MHz": 149}}}, "structure": {"cell": {"a": 3.373, "c": 6.615}, "sites": [["Hf", "2g", 0, 0, 0.2361], ["W", "1c", 0.5, 0.5, 0], ["Au", "1d", 0.5, 0.5, 0.5]], "relaxed_in": "r²SCAN", "starting_structure": "a calculated one from the Alexandria database"}, "ground_state": {"method": "r²SCAN", "program": "dft", "energy_above_hull_meV_per_atom": 103, "magnetic_order": "none"}, "notes_on_the_results": {"notes": ["By Löwdin's projections in the DFT code, Au's d orbitals hold 9.51 electrons, and dxy + dx²−y² − (dxz + dyz)/2 − dz² is +0.03, with z along the axis of Vzz. These counts move charge from anions to cations, so they compare only between sites with like neighbours, and to about 0.03 electron. A positive imbalance makes Vzz more positive, but uneven p orbitals, which aren't counted, often outweigh it.", "The gradient at Au is less sure than the known error says. Those of linear gold(I) were 11 to 38% too small, and those of square-planar gold(III) up to 1.9 mm/s off, most of all where the measured one is near zero.", "At Hf and W, a coarser mesh of k-points may change the gradient by up to a quarter, or by 0.04 × 10²¹ V/m² where it is small."]}, "run_times": {"this_property": ["r²SCAN single point with electric field gradients (4 atoms, 13,750 k-points): 95 s on 4 vCPUs (Intel Xeon).", "r²SCAN single point with electric field gradients on a coarser k-mesh as a check (4 atoms, 5,202 k-points): 2.5 min on 4 vCPUs (Intel Xeon).", "r²SCAN single point (4 atoms, 2,744 k-points): 33 s on 4 vCPUs (Intel Xeon).", "Together these used 18 vCPU-minutes."]}}